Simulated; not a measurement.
{"material": "amorphous Ni₆₁Zr₂₁Hf₁₈", "family": "amorphous metals", "design": {"base": "Ni", "second": "Hf", "second_percent": 18, "third": "Zr", "third_percent": 21, "fourth": null, "fourth_percent": 0}, "nominal_atomic_percent": {"Hf": 18.0, "Ni": 61.0, "Zr": 21.0}, "method": "One cell of this glass, which learned potentials quenched from the melt and DFT then relaxed. One cell's values scatter about the glass's. So fast a quench leaves more disorder than a real glass has, and the composition may really crystallise or unmix. VASP then calculated the cells in r²SCAN at one k-point, without spin. A cell counts as relaxed if no force is over 0.15 eV/Å. For the moduli, our DFT code relaxed the atoms of this cell further, to a tolerance of 0.01 eV/Å, in r²SCAN at one k-point, at VASP's volume and with spin treated as in VASP. No atom moved by more than 0.04 Å. Our DFT code then relaxed the atoms again under each of six strains, at ±1%. A cell gives no moduli if an atom then moves by over 0.15 Å. One k-point is coarse for a metal, so a finer mesh could move the moduli either way. The moduli are Voigt's averages, an upper bound. Neighbours are counted within the mean of their solid-angle shells, and their means are over the atoms. The mean bond length averages each kind of bond's median. The formation energy is from the elements' crystals and molecules, whose runs had their own cutoff and k-meshes, with no correction.", "check_against_measurements": {"summary": "Against measurements on amorphous metals, this method's mean error, and its root-mean-square error in a change, were: density 3% high and 9% (31 cases); Young's modulus 9% low and 17% (58 cases, and 2 with no value). Over amorphous materials of all sorts, they were 1% high and 2% for 50 bond lengths, and 1% high and 13% for 53 coordination numbers. No formation energy or thermal conductivity was compared. Magnetisations were compared almost only for alloys rich in Fe, Co and Ni. The spins start parallel, so a dilute alloy can keep a moment here and really be no ferromagnet, as Co₄₅Y₅₅ did, with 0.12 T. Moduli for which DFT relaxed the atoms under strain, as here, weren't compared with measurements. In those that were, a learned potential proposed how the atoms shift, which relaxes them less fully, and so gives stiffer values. So this record's method is probably further below measured moduli, on average, than that comparison shows.", "properties": {"density": {"bar": "missed, with an error in a change of 9%, against a bar of 5.5% and 80% for predicting no change", "least_change_taken_as_resolved": "10%"}, "Young's modulus": {"bar": "unchecked", "least_change_taken_as_resolved": "22%"}}}, "atoms_in_the_cell": {"Hf": 18, "Ni": 61, "Zr": 21}, "density_g_per_cm3": 9.722, "youngs_modulus_gpa": 81.725, "mean_coordination": 11.86, "mean_bond_length_angstrom": 2.753, "formation_energy_ev_per_atom": -0.346, "bulk_modulus_gpa": 158.46, "shear_modulus_gpa": 28.898, "failures": [], "structure_from_the_learned_potential": {"cubic_cell_side_angstrom": 11.425, "positions_angstrom": {"Hf": [[11.134, 3.981, 4.765], [5.649, 9.093, 7.465], [5.023, 8.543, 10.447], [7.575, 0.302, 2.362], [0.625, 6.786, 3.21], [0.197, 6.163, 6.947], [7.143, 8.223, 1.61], [7.587, 7.087, 9.542], [3.38, 1.335, 11.135], [2.059, 10.551, 7.843], [3.325, 8.239, 3.773], [9.967, 8.063, 5.176], [1.418, 3.648, 10.096], [7.298, 1.131, 7.516], [7.973, 4.392, 11.108], [6.586, 1.493, 11.07], [5.175, 3.878, 1.224], [2.882, 7.63, 7.906]], "Ni": [[8.445, 2.464, 9.501], [1.226, 3.889, 7.29], [7.577, 2.983, 1.743], [7.687, 9.32, 10.618], [1.04, 5.528, 0.661], [8.475, 0.15, 9.885], [4.956, 0.699, 1.717], [2.585, 3.587, 0.966], [5.179, 6.673, 8.593], [3.79, 10.578, 9.683], [9.894, 0.715, 7.758], [9.97, 8.388, 9.947], [3.543, 10.744, 3.675], [9.154, 1.621, 0.619], [1.34, 8.145, 5.676], [10.622, 1.199, 10.207], [4.464, 7.147, 6.003], [0.975, 1.412, 8.762], [0.676, 9.912, 1.445], [11.142, 10.56, 9.084], [8.849, 6.915, 0.363], [7.697, 8.955, 5.961], [9.529, 6.697, 2.785], [1.392, 6.087, 9.231], [11.177, 10.108, 6.514], [7.987, 9.5, 3.668], [9.347, 5.219, 6.099], [8.459, 4.977, 8.459], [4.731, 0.041, 7.346], [2.179, 2.866, 5.136], [3.074, 0.541, 5.678], [3.012, 5.835, 2.36], [1.336, 11.28, 10.724], [10.388, 3.452, 10.851], [11.05, 7.647, 0.905], [7.715, 6.988, 4.113], [3.323, 4.965, 8.277], [5.539, 9.876, 2.62], [2.088, 7.806, 1.368], [5.963, 10.501, 0.321], [5.723, 2.305, 3.191], [9.468, 2.232, 3.155], [0.24, 8.349, 8.112], [5.838, 8.403, 4.507], [5.028, 4.874, 6.506], [9.366, 7.184, 7.676], [4.556, 7.627, 1.455], [4.079, 3.495, 10.301], [3.841, 3.906, 3.458], [5.078, 1.451, 9.134], [3.618, 9.6, 5.964], [6.256, 10.759, 9.288], [9.436, 2.387, 5.777], [7.447, 3.61, 6.611], [7.426, 5.57, 1.956], [6.023, 6.183, 11.392], [0.254, 1.638, 3.75], [10.25, 11.409, 2.556], [7.4, 1.635, 4.779], [1.363, 4.112, 2.917], [10.233, 9.012, 2.782]], "Zr": [[7.912, 4.137, 4.096], [9.318, 11.315, 5.052], [3.176, 2.333, 7.803], [10.233, 4.5, 1.747], [9.92, 10.296, 0.225], [5.853, 10.989, 4.936], [1.276, 8.642, 10.476], [7.059, 6.384, 6.487], [5.965, 4.018, 8.757], [10.287, 3.3, 8.025], [0.903, 10.327, 4.029], [3.406, 5.992, 10.982], [0.551, 1.262, 6.219], [0.355, 1.54, 1.118], [3.285, 10.118, 1.152], [5.049, 2.619, 5.497], [8.864, 9.741, 8.072], [2.885, 1.638, 3.04], [5.373, 5.956, 3.601], [10.551, 6.008, 10.106], [2.675, 5.321, 5.373]]}}, "structure_relaxed_by_dft": {"cubic_cell_side_angstrom": 11.415, "positions_angstrom": {"Hf": [[11.082, 4.094, 4.798], [5.689, 9.064, 7.454], [4.971, 8.547, 10.427], [7.647, 0.265, 2.354], [0.632, 6.805, 3.135], [0.295, 6.017, 7.289], [7.088, 8.191, 1.599], [7.535, 7.077, 9.553], [3.372, 1.356, 11.074], [2.091, 10.581, 7.756], [3.321, 8.198, 3.778], [10.056, 7.917, 5.285], [1.433, 3.768, 9.975], [7.324, 1.093, 7.468], [7.909, 4.339, 11.124], [6.611, 1.394, 11.055], [5.145, 3.734, 1.215], [2.875, 7.667, 7.871]], "Ni": [[8.361, 2.462, 9.483], [1.172, 3.687, 7.178], [7.539, 2.942, 1.776], [7.72, 9.316, 10.586], [1.01, 5.512, 0.697], [8.548, 0.152, 9.811], [5.032, 0.721, 1.675], [2.548, 3.568, 0.938], [5.142, 6.665, 8.554], [3.779, 10.585, 9.649], [9.88, 0.675, 7.661], [10.007, 8.381, 9.924], [3.543, 10.699, 3.711], [9.118, 1.639, 0.599], [1.295, 8.009, 5.67], [10.636, 1.248, 10.168], [4.471, 7.136, 5.994], [1.015, 1.45, 8.734], [0.703, 9.987, 1.458], [11.162, 10.613, 9.034], [8.835, 6.979, 0.382], [7.725, 8.893, 5.932], [9.529, 6.76, 2.811], [1.438, 6.409, 9.593], [11.229, 10.108, 6.458], [7.976, 9.405, 3.651], [9.353, 5.146, 6.236], [8.414, 4.933, 8.512], [4.765, 0.036, 7.339], [2.162, 2.857, 5.027], [3.111, 0.579, 5.657], [2.964, 5.818, 2.394], [1.311, 11.382, 10.738], [10.359, 3.479, 10.852], [11.051, 7.719, 0.89], [7.713, 6.955, 4.131], [3.102, 5.071, 8.246], [5.525, 9.862, 2.593], [2.101, 7.811, 1.305], [6.006, 10.428, 0.328], [5.689, 2.282, 3.224], [9.435, 2.241, 3.18], [0.232, 8.377, 8.053], [5.83, 8.378, 4.492], [4.921, 4.859, 6.521], [9.375, 7.097, 7.722], [4.563, 7.627, 1.507], [4.075, 3.527, 10.265], [3.765, 3.87, 3.384], [5.138, 1.493, 9.096], [3.646, 9.587, 5.963], [6.264, 10.737, 9.262], [9.441, 2.383, 5.762], [7.445, 3.583, 6.62], [7.45, 5.53, 1.969], [6.008, 6.16, 0.023], [0.255, 1.733, 3.684], [10.278, 0.067, 2.538], [7.43, 1.621, 4.744], [1.308, 4.12, 2.896], [10.212, 9.071, 2.803]], "Zr": [[7.876, 4.151, 4.137], [9.328, 11.233, 5.004], [3.199, 2.348, 7.77], [10.138, 4.499, 1.792], [9.929, 10.295, 0.225], [5.89, 10.947, 4.901], [1.319, 8.851, 10.446], [7.035, 6.344, 6.483], [5.926, 4.015, 8.702], [10.242, 3.198, 8.071], [0.888, 10.273, 4.025], [3.474, 5.965, 11.077], [0.53, 1.263, 6.128], [0.317, 1.69, 1.062], [3.321, 10.121, 1.188], [5.04, 2.599, 5.511], [8.93, 9.674, 8.022], [2.87, 1.575, 2.954], [5.355, 5.883, 3.568], [10.486, 5.984, 10.208], [2.634, 5.321, 5.387]]}}, "run_times": ["tight r²SCAN relaxation in our DFT code, 6 runs (100 atoms): 35 to 102 s each on 16 vCPUs (AMD EPYC, Intel Xeon).", "r²SCAN relaxations in our DFT code at a strain of each sign, 23 runs (100 atoms): 69 to 227 s each on 16 vCPUs (AMD EPYC, Intel Xeon)."]}